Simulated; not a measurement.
{"formula": "Rb3KNp2Te6", "space_group": "C2/m", "property": "magnetic ordering temperature, exchange couplings and magnons", "method": {"name": "r²SCAN+rVV10 fit to collinear orders' energies, with a classical Monte Carlo", "program": "The DFT code and UppASD 6.0.2", "known_error": "Our tests had too few crystals with such spins to give its error."}, "notes": ["The couplings are from the energies of collinear orders, with the relaxed crystal held. 13 runs were made, in cells of up to 24 atoms. The k-meshes have 24 to 60 points.", "The Curie–Weiss temperature is much rougher than an ordering temperature, and can have the wrong sign where couplings compete.", "With the same couplings, quantum spins S would have mean-field and Curie–Weiss temperatures (S + 1)/S times as large as these classical ones.", "The remaining notes are on the crystal's structure and ground state.", "A partly filled 5f shell has several states in r²SCAN, and a calculation can end in one that is up to 0.1 eV per atom above the lowest, with another gap and another ranking of the magnetic orders.", "The ground state's moments on neptunium are the spins alone, without the orbital moments that spin–orbit coupling brings. The real moments on neptunium, and their order, may be quite different, or they may vanish.", "With moments on an open 5f shell, the gap in r²SCAN+rVV10 was typically one to two thirds of HSE06's in our tests, both without spin–orbit coupling, which may narrow them.", "With spin–orbit coupling a gap in r²SCAN+rVV10 is usually too narrow, so it needn't be nearer the real one than the gap without.", "r²SCAN+rVV10 can choose the wrong magnetic order, or give one to a crystal that really has none."], "caution": "Some of these results are doubtful; see the notes after them.", "structure": {"cell": {"a": 21.335, "b": 4.616, "c": 10.088, "beta": 106.91}, "sites": [["Rb", "2a", 0, 0, 0], ["Rb", "4i", 0.3461, 0, 0.6654], ["K", "2c", 0, 0, 0.5], ["Np", "4i", 0.3314, 0, 0.1668], ["Te", "4i", 0.1731, 0, 0.633], ["Te", "4i", 0.1785, 0, 0.0531], ["Te", "4i", 0.4741, 0, 0.2403]], "relaxed_in": "r²SCAN+rVV10", "starting_structure": "a calculated one from the Alexandria database"}, "values": {"neel_temperature_K": null}, "ground_state": {"method": "r²SCAN+rVV10", "program": "dft", "energy_above_hull_meV_per_atom": 58, "magnetic_order": "antiferromagnetic"}, "notes_on_the_results": {"notes": ["The fit is too poor for any of the figures below to be given as a value. Such a misfit comes from couplings of more than two spins, from orbitals that are filled differently in different orders, or from longer couplings than could be fitted.", "They are fitted to E = −Σ J e·e over pairs of unit vectors, so a positive J favours parallel spins. There are 5 couplings, out to 8.8 Å, which take in those of longer bonds. Of the couplings, 4 are too small to tell from none, and taken as none. The fit has no separate term for one bond within that reach, at 8.03 Å, so its coupling is either missing or taken in by others. The model lacks a coupling between spins two steps apart along a row of neighbours, at 9.2 Å, which no order in a merely doubled cell can show. The fit misses the energies by 28 meV per spin, where those energies span 80 meV per spin. The spins are Np 3.0 μB, by the orders' net moments. Spin–orbit coupling is left out, and the functional describes the f moments of Np badly, so what follows may be far from the truth.", "The chief couplings in meV, each with the first atom's number of such neighbours and how their spins lie: Np–Np +20.7 (2 at 4.68 Å, half opposed).", "All of one atom's couplings add up to: Np 0.00 meV. In such a sum each counts as positive where it favours this order. In the model, parallel spins lie 21 meV per spin below this order, with the structure held.", "Cooled in UppASD, the model ends in a spiral or canted state, 21 meV per spin below this order. In that state the Np–Np pairs at 4.68 Å that are opposed in this order have a mean cosine of +1.00. The gain is under twice what the fit misses its own energies by, so it doesn't show which state is really lower.", "In a classical Monte Carlo (UppASD) it is disordered even at a twenty-fifth of the 160 K of mean field, so no ordering temperature or magnons are given. Its couplings of over a twentieth of the strongest join the spins only into chains. The Curie–Weiss temperature is +160 K for these classical spins.", "The remaining notes are on the crystal's structure and ground state.", "Against the structure on which the magnetic orders were first compared, the lowest one's relaxation strains the crystal by up to 1.4%.", "The ground state's band edges weren't searched for again with spin–orbit coupling, so its gap with that may be too wide."]}, "run_times": {"this_property": ["r²SCAN+rVV10 single point, 13 runs (spin-polarised): from 98 s (12 atoms, 60 k-points) to 14 min (24 atoms, 24 k-points) on 16 vCPUs (Intel Xeon), summing to 60 min.", "UppASD, classical Heisenberg Monte Carlo temperature scan with the model's ground state (4 spins and 4 couplings per cell, supercells of some thousands of spins): 14 s on 16 vCPUs (Intel Xeon).", "Together these used 16 vCPU-hours."]}}